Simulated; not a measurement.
{"formula": "BaSrPdSi", "space_group": "R3m", "property": "band gap", "method": {"name": "HSE06, without phonons or spin–orbit coupling", "program": "dft", "known_error": "In our tests HSE06 closed several narrow gaps, of up to 0.3 eV, and an optical one of 0.75 eV. A zero can also be false where the real crystal has a lower symmetry."}, "values": {"band_gap_eV": 0.0}, "structure": {"cell": {"a": 4.346, "c": 25.547}, "sites": [["Ba", "3a", 0, 0, 0], ["Sr", "3a", 0, 0, 0.1636], ["Pd", "3a", 0, 0, 0.4189], ["Si", "3a", 0, 0, 0.752]], "relaxed_in": "r²SCAN+rVV10", "starting_structure": "a calculated one from the Alexandria database"}, "ground_state": {"method": "r²SCAN+rVV10", "program": "dft", "energy_above_hull_meV_per_atom": 56, "band_gap_eV": 0.0, "magnetic_order": "none"}, "run_times": {"this_property": ["HSE06 single point with band energies (4 atoms, 108 k-points, bands at 8 k-points): 23 s on 16 vCPUs (AMD EPYC)."]}}